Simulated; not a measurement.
{"formula": "Pd14PtTe", "space_group": "Amm2", "property": "plasma frequency and Fermi velocity", "method": {"name": "r²SCAN", "program": "The DFT code and BoltzTraP2 26.3.1", "known_error": "In our tests on 28 metals, its plasma frequencies missed the measured ones by 13% in the median and were mostly too high, most of all in the magnets Fe and FeSn, at 1.7 and 2.6 times the measured."}, "notes": ["BoltzTraP2 interpolated the bands from 7168 irreducible k-points. The sums over the Fermi surface are at 300 K, without spin–orbit coupling. The plasma frequency is Drude's, unscreened. All electrons are taken to have one mean free path λ, which isn't calculated. Correlations that make electrons heavier are left out.", "These are the figures of the magnetic order that is given, and can change much with that order."], "caution": "The crystal's structure or ground state is in some doubt; see the notes after the results.", "structure": {"cell": {"a": 9.131, "b": 5.595, "c": 9.619}, "sites": [["Pd", "2a", 0, 0, 0], ["Pd", "2a", 0, 0, 0.5], ["Pd", "4c", 0.2478, 0, 0.1671], ["Pd", "4c", 0.2483, 0, 0.6673], ["Pd", "4d", 0, 0.2498, 0.2497], ["Pd", "4e", 0.5, 0.2488, 0.0823], ["Pd", "8f", 0.248, 0.2489, 0.4173], ["Pt", "2b", 0.5, 0, 0.332], ["Te", "2b", 0.5, 0, 0.8302]], "relaxed_in": "r²SCAN", "starting_structure": "a calculated one from the Alexandria database"}, "values": {"plasma_frequency_eV": 2.87, "rms_fermi_velocity_1e5_m_per_s": 1.91, "resistivity_times_mean_free_path_1e-16_ohm_m2": 13.6, "lowest_plasma_frequency_eV": 2.14, "highest_plasma_frequency_eV": 3.21, "resistivity_times_mean_free_path_along_best_axis_1e-16_ohm_m2": 11.1, "resistivity_times_mean_free_path_along_worst_axis_1e-16_ohm_m2": 20.4, "spin_polarisation_of_current_percent": -5}, "ground_state": {"method": "r²SCAN", "program": "dft", "energy_above_hull_meV_per_atom": 46, "magnetic_order": "ferromagnetic", "kind_of_order_is_decided_in_this_method": false}, "notes_on_the_results": {"notes": ["The plasma frequency is 3.21 eV along c, 3.13 along b and 2.14 along a, with a root mean square of 2.87.", "The resistivity times λ is 11.1 × 10⁻¹⁶ Ω m² along c, 12.1 along b and 20.4 along a, with a harmonic mean of 13.6.", "The mean plasma frequency is 1.97 eV for the majority spin and 2.08 eV for the minority spin, which add in squares. In these sums the two spins have 0.30 and 1.03 states per eV and atom, with root-mean-square velocities of 2.77 and 1.58 × 10⁵ m/s. With one relaxation time, the current's spin polarisation is 5%, in favour of the minority spin.", "The remaining notes are on the crystal's structure and ground state.", "The magnetic order is undecided, since the lowest states are too close to rank with confidence. DFT often gives a metal weak moments that the real one lacks, so this one's may not be real."]}, "run_times": {"this_property": ["r²SCAN single point with band energies, 55 runs (16 atoms, 960 k-points, spin-polarised): from 80 s to 11 min (both of those: bands at 160 k-points) on 16 vCPUs, summing to 3.0 h.", "BoltzTraP2, band interpolation and Boltzmann transport, 5 runs (16 atoms, 41 bands): from 6 s (72 irreducible k-points) to 43 s (2,712 irreducible k-points) on 4 vCPUs (Intel Xeon), summing to 84 s.", "BoltzTraP2, band interpolation and Boltzmann transport (16 atoms, 41 bands, 7,168 irreducible k-points): 3.4 min on 32 vCPUs (Intel Xeon).", "Together these used 49 vCPU-hours."]}}